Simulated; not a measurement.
{"formula": "In3AlAs4", "space_group": "P-43m", "property": "vacancy", "of": {"defect": "In vacancy", "charge": 0}, "method": {"name": "r²SCAN+rVV10 supercell, relaxed in a fixed cell", "program": "dft", "known_error": "In 25 pure metals the vacancy's energy was 0.3 eV from the measured one on average and up to 1.1 eV off, and five vacancies other than O's in compounds with a gap were 0.2 to 1.1 eV too low; no alloy or metallic compound was checked, and of magnetic compounds only two oxides, whose O vacancies were 0.3 and 0.9 eV too high."}, "notes": ["It is in a supercell of 64 atoms that repeats every 11.9 Å.", "In the compound the chemical potential of In is at most its element's, and wherever it is lower, the vacancy costs less by as much.", "The search can miss a lower form, in which a neighbouring anion moves into the empty site. Our studies of charges, which also began from that form, put 8 of 47 such vacancies 0.3 to 1.2 eV lower when neutral.", "Only the neutral defect was calculated, though in a crystal with a gap a charged one may cost less."], "caution": "The crystal's structure or ground state is in some doubt; see the notes after the results.", "values": {"formation_energy_with_its_atom_put_in_its_element_eV": 4.0, "the_same_with_no_atom_moved_eV": 4.3, "element_as": "fcc In (space group Fm-3m)", "change_of_net_moment_muB": null}, "structure": {"cell": {"a": 5.972}, "sites": [["In", "3c", 0, 0.5, 0.5], ["Al", "1a", 0, 0, 0], ["As", "4e", 0.2391, 0.2391, 0.2391]], "relaxed_in": "r²SCAN+rVV10", "starting_structure": "an ordered model of a disordered alloy, made by putting other elements into a structure from the Materials Project or the Crystallography Open Database and relaxing it with the learned potential PET-OMat"}, "ground_state": {"method": "r²SCAN+rVV10", "program": "dft", "energy_above_hull_meV_per_atom": 8, "magnetic_order": "none"}, "notes_on_the_results": {"notes": ["Relaxing moves the nearest atoms: 4 As by 0.30 Å inwards.", "It has a moment of 1.76 μB. This cell's electrons don't divide between the spins in whole numbers, as a lone defect's would, so its moment is unsure. The crystal's gap in r²SCAN+rVV10 is 0.75 eV, and the vacancy leaves 3.0 empty states about 0.1 eV above the valence band.", "A learned potential (PET-OMat) gave DFT its first guess, and found no other low minimum by pushing the atoms around this vacancy. From the undistorted crystal, DFT reached the same energy. Two further starting structures for DFT had a new bond between two of the vacancy's anions. Those gave no clearly lower form.", "The remaining notes are on the crystal's structure and ground state.", "At its size, the gap in r²SCAN+rVV10 is typically 20 to 40% too narrow, by our tests, and can be under half the real one."]}, "run_times": {"this_property": ["The learned potential PET-OMat, relaxations of a supercell with a vacancy (63 atoms, 1 defect position): 35 s on 16 vCPUs (AMD EPYC).", "r²SCAN+rVV10 relaxation in a fixed cell, 9 runs (2×2×2 k-mesh): from 50 s (64 atoms, 4 steps) to 1.9 min (63 atoms, 8 steps) on 16 vCPUs (AMD EPYC), summing to 13 min.", "r²SCAN+rVV10 single point, 10 runs (63 atoms, spin-polarised): from 60 s (2×2×2 k-mesh) to 2.2 min (32 k-points) on 16 vCPUs (AMD EPYC), summing to 14 min.", "r²SCAN+rVV10 single point (8 atoms, 4×4×4 k-mesh): 9 s on 4 vCPUs (AMD EPYC).", "Together these used 7.5 vCPU-hours.", "Its runs, timed or not, include those on the perfect crystal, but not any shared ones behind its element's energy."]}}